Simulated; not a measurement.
{"formula": "Mg2HfPd2", "space_group": "Cmmm", "property": "Bader charges", "method": {"name": "r²SCAN, with Bader's analysis of the density", "program": "our DFT code", "known_error": "In our tests on over 100 crystals, our DFT code's and VASP's mean charges of an element differed by 0.01 e in the median, and by about 0.3 e at most, in perchlorates, where our DFT code's match a calculation with all the electrons."}, "notes": ["A Bader charge is not an oxidation state: in a salt it's usually smaller, and in an alloy it also counts how the atoms share the space.", "Our own script averages the atoms' charges, and gives any maximum of the density on a bond between two like atoms of a non-metal or metalloid to those atoms.", "Electrons between the atoms, as in an electride, count as an atom's unless the density has a maximum there.", "The values leave out spin–orbit coupling."], "structure": {"cell": {"a": 3.249, "b": 18.585, "c": 3.242}, "sites": [["Mg", "4i", 0, 0.1746, 0], ["Hf", "2a", 0, 0, 0], ["Pd", "4j", 0, 0.4148, 0.5]], "relaxed_in": "r²SCAN", "starting_structure": "a calculated one from the Alexandria database"}, "values": {"mean_charges_e": {"Mg": 1.09, "Hf": 1.71, "Pd": -1.95}, "mean_basin_volumes_Å3": {"Mg": 13.4, "Hf": 13.2, "Pd": 28.9}}, "ground_state": {"method": "r²SCAN", "program": "our DFT code", "energy_above_hull_meV_per_atom": 90, "magnetic_order": "none"}, "run_times": {"this_property": ["Our DFT code, r²SCAN single point with Bader charges (5 atoms, 880 k-points): 22 s on 4 vCPUs (Intel Xeon)."]}}